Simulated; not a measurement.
{"formula": "HgNi2TeO6", "space_group": "R3", "property": "orbital make-up of the electronic states", "method": {"name": "r²SCAN+U (U = 2.4 eV on Ni), with Löwdin's projections of the states", "program": "our DFT code", "known_error": "In our tests on eleven compounds of Cr to Ni, VASP's U, which acts on other orbitals than our DFT code's, gave the d states 1 to 9 points more of the valence edge, in one made the lowest empty state another band's, and moved the d states' centre up by up to 0.4 eV and the anion's p down by up to 0.6 in the five where those were compared, while another choice of orbitals often changes a share by 10 to 60% of itself."}, "notes": ["Our DFT code projects the states on free atoms' orbitals, made orthogonal by Löwdin's method, and our own script averages over energy, so counts and shares are approximate.", "A shell's centre is the mean energy of the middle 80% of its filled states, over all its element's atoms, and its marks are the means around their 10% and 90% points. Its count includes its share of the bonds, so a formally empty shell has one too.", "What a shell has below the lowest energy that is counted, as in the 2s bands of N, O and F, is left out, so its count can be short.", "Energies are from the valence-band top, and states are counted down to −12 eV, or −17 for Hg 5d and Te 5s. A shell may have gaps between its marks, so its centre is a mean and needn't be a level. Weight in a distant band can pull a mark far out, and the centre too.", "The U lowers the filled states of the shell that it acts on and raises the empty ones, so these figures depend on its size.", "The shares of the highest filled and the lowest empty state are means over any states that are degenerate with them. Those within 0.3 eV can differ, since a flatter band nearby can outweigh that state.", "These states are calculated without spin–orbit coupling, which would split Hg 5d and Te 5p.", "The remaining notes are on the crystal's structure and ground state.", "In our tests on oxides of divalent Mn or Ni, the gap in r²SCAN with a U was mostly too narrow, by up to 1.8 eV.", "r²SCAN+U can choose the wrong magnetic order, or give one to a crystal that really has none."], "caution": "Some of these results are doubtful; see the notes after them.", "structure": {"cell": {"a": 5.296, "c": 14.253}, "sites": [["Hg", "3a", 0, 0, 0], ["Ni", "3a", 0, 0, 0.2215], ["Ni", "3a", 0, 0, 0.7378], ["Te", "3a", 0, 0, 0.5361], ["O", "9b", 0.0145, 0.3423, 0.1397], ["O", "9b", 0.082, 0.7176, 0.2944]], "relaxed_in": "r²SCAN+U (U = 2.4 eV on Ni)", "starting_structure": "a calculated one from the Alexandria database"}, "values": {"filled_shells": {"Hg 5d": {"electrons_per_atom": 9.9, "centre_eV": -4.99, "lower_mark_eV": -6.4, "upper_mark_eV": -2.3}, "Ni 3d": {"electrons_per_atom": 8.2, "centre_eV": -2.64, "lower_mark_eV": -5.2, "upper_mark_eV": -0.9}, "Te 5s": {"electrons_per_atom": 0.7, "centre_eV": -9.98, "lower_mark_eV": -10.2, "upper_mark_eV": -6.9}, "Te 5p": {"electrons_per_atom": 1.3, "centre_eV": -5.72, "lower_mark_eV": -6.8, "upper_mark_eV": -2.8}, "O 2p": {"electrons_per_atom": 5.1, "centre_eV": -3.1, "lower_mark_eV": -6.4, "upper_mark_eV": -0.7}}, "shares_within_0.3_eV_of_the_valence_band_top_percent": {"O 2p": 69, "Ni 3d": 24, "Hg 5d": 5, "the rest": 2}, "shares_within_0.3_eV_of_the_conduction_band_bottom_percent": {"O 2p": 27, "Te 5s": 11, "Ni 3d": 1, "Hg 5d": 1, "the rest": 60}, "shares_of_the_highest_filled_state_percent": {"O 2p": 73, "Ni 3d": 21, "Hg 5d": 5, "the rest": 2}, "shares_of_the_lowest_empty_state_percent": {"O 2p": 23, "Te 5s": 11, "Ni 3d": 1, "Hg 5d": 1, "the rest": 65}}, "ground_state": {"method": "r²SCAN+U", "program": "our DFT code", "energy_above_hull_meV_per_atom": 32, "magnetic_order": "ferrimagnetic"}, "notes_on_the_results": {"notes": ["The rest of the states lies in shells that aren't named, such as most elements' outer s, or in no orbital, as between the atoms. At the conduction-band bottom it is so large that the named shells are a poor description. Most metals' empty p shells aren't projected on, so their neighbours' counts and shares take in part of that weight.", "The remaining notes are on the crystal's structure and ground state.", "Its opposed Ni moments are equal, as in an antiferromagnet, and it counts as ferrimagnetic only because no symmetry relates their sites."]}, "run_times": {"this_property": ["Our DFT code, r²SCAN+U single point with density of states (10 atoms, 6×6×6 k-mesh, 13×13×13 k-mesh for the density of states, spin-polarised): 82 s on 16 vCPUs (Intel Xeon)."]}}